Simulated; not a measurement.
{"formula": "Ca2HfO4", "space_group": "Pbam", "property": "band gap's change with temperature", "method": {"name": "the non-adiabatic theory of Allen, Heine and Cardona, with r²SCAN's electrons and harmonic phonons from displaced atoms in a supercell, and a learned potential's thermal expansion", "program": "VASP 6.6.1, with our DFT code for the Born charges, the electronic permittivity and the expansion's effect on the gap; UPET 0.3.1 for the learned potentials; phonopy 4.13.0 to test the phonons; and our own scripts for the force constants, the longest polar waves, Fröhlich's estimate and the expansion", "known_error": "In our tests on tetrahedral group IV, III–V and II–VI semiconductors, 12 slopes near 300 K were typically 12% off measurement, mostly too gentle, and 15 zero-point shifts 40% off (most against the values in Miglio et al., arXiv:2011.12765), mostly too large in size, but other crystals may err far more: in LiH the method missed nearly all of the gap's measured fall from 0 to 300 K."}, "notes": ["Each shift, and each change of the cell, is from the static crystal, whose atoms are at rest. A band edge's shift is positive upward in energy. The edges' wave vectors are the ground state's, and a real or warm crystal may order its valleys otherwise. Excitons, spin–orbit coupling and the phonons' anharmonicity are left out.", "The thermal expansion is by the quasi-harmonic approximation to first order, in the learned potential PET-OMAD, on a structure that the potential relaxed and DFT didn't. Its strains are put on the cell that is given, and DFT gives their effect on the gap.", "Such potentials' expansions are typically 10 to 20% off measurement, and sometimes far more, and they often err on which axis expands more.", "The phonons were calculated in one supercell, of 56 atoms and with one wave vector for its electrons, and interpolated to a mesh of 14×8×22, with a correction for longer polar waves.", "A broadening of the levels by 20 meV leaves the polar phonons' part of the slope unsure by about 20%, and usually too steep.", "With Hf, spin–orbit coupling can change an edge and its shift.", "Fröhlich's binding, αħω, is what the field of the polar phonons alone would give a carrier at its band edge, and is only for comparison. Its mass is the square of the mean of √m over directions and over the edge's bands, a polar phonon's energy from the edge.", "The gap at 300 K is the ground state's gap without spin–orbit coupling plus the shift, so it has that gap's error.", "The remaining notes are on the crystal's structure and ground state.", "The gap in r²SCAN is typically 20 to 30% too narrow, by our tests."], "caution": "The crystal's structure or ground state is in some doubt; see the notes after the results.", "values": {"slope_at_300_K_meV_per_K": -0.76, "zero_point_shift_meV": -520, "shift_at_300_K_meV": -636, "change_from_0_to_300_K_meV": -116, "band_gap_at_300_K_in_r²SCAN_eV": 3.73, "by_vibrations_at_a_fixed_lattice": {"slope_at_300_K_meV_per_K": -0.69, "zero_point_shift_meV": -504, "shift_at_300_K_meV": -608}, "by_thermal_expansion": {"slope_at_300_K_meV_per_K": -0.07, "zero_point_shift_meV": -16, "shift_at_300_K_meV": -28}, "valence_edge_at_a_fixed_lattice": {"at": "Γ", "slope_at_300_K_meV_per_K": 0.4, "zero_point_shift_meV": 293, "shift_at_300_K_meV": 358}, "conduction_edge_at_a_fixed_lattice": {"at": "Γ", "slope_at_300_K_meV_per_K": -0.29, "zero_point_shift_meV": -210, "shift_at_300_K_meV": -251}, "frohlich_coupling": {"hole": 5.1, "electron": 2.5}, "frohlich_binding_meV": {"hole": 361, "electron": 175}, "frohlich_mass_m_e": {"hole": 3.2, "electron": 0.75}, "mean_electronic_permittivity": 3.7, "mean_static_permittivity": 16.4, "mean_polar_phonon_meV": 70, "mean_phonon_meV": 41, "rms_displacement_along_one_axis_pm": {"O": {"0 K": 5.4, "300 K": 7.5}, "Ca": {"0 K": 4.5, "300 K": 7.4}, "Hf": {"0 K": 2.8, "300 K": 6.3}}, "volume_change_in_a_learned_potential_percent": {"0 K": 0.81, "300 K": 1.38}, "axes_change_at_300_K_in_a_learned_potential_percent": {"a": 0.52, "b": 0.44, "c": 0.42}}, "structure": {"cell": {"a": 5.709, "b": 9.847, "c": 3.263}, "sites": [["Ca", "4g", 0.0668, 0.3195, 0], ["Hf", "2b", 0, 0, 0.5], ["O", "4g", 0.2278, 0.0444, 0], ["O", "4h", 0.1378, 0.8065, 0.5]], "relaxed_in": "r²SCAN", "starting_structure": "a calculated one from the Materials Project"}, "ground_state": {"method": "r²SCAN", "program": "our DFT code", "energy_above_hull_meV_per_atom": 3, "band_gap_eV": 4.37, "band_gap_with_spin_orbit_eV": 4.36, "magnetic_order": "none"}, "notes_on_the_results": {"notes": ["A second learned potential, PET-OMat, gives its own expansion, likewise of a structure that it relaxed, which moves the gap by −17 meV at 0 K and −31 meV at 300 K, with a slope of −0.081 meV/K.", "Halving that mesh moves the shifts at 0 and 300 K by 17 and 15 meV, and the slope by 0.01 meV/K.", "In VASP's runs for the vibrations, the gap between the wave vectors of the ground state's edges is 4.39 eV before any shift.", "The remaining notes are on the crystal's structure and ground state.", "Learned potentials relaxed some other structures of this formula and put them higher, and DFT didn't calculate them, so one may still be lower."]}, "run_times": {"this_property": ["Our DFT code, r²SCAN single point, 8 runs (14 atoms): from 6 s (60 k-points) to 22 s (210 k-points) on 4 vCPUs (AMD EPYC), summing to 2.2 min.", "Our DFT code, r²SCAN DFPT permittivity and Born charges with their ground state (14 atoms, 60 k-points, further k-points of its own for the field's response): 16 s on 16 vCPUs (AMD EPYC).", "The learned potential PET-OMAD, relaxation, and quasi-harmonic phonons in supercells (14-atom unit cell): 3.1 min on 4 vCPUs (Intel Xeon).", "Our DFT code, r²SCAN single point with band energies, 7 runs (14 atoms, 60 k-points, bands at 86 k-points): 10 to 12 s each on 16 vCPUs (AMD EPYC), summing to 78 s.", "The learned potential PET-MAD, relaxation, and quasi-harmonic phonons in supercells (14-atom unit cell): 2.5 min on 4 vCPUs (Intel Xeon).", "The learned potential PET-OMat, relaxation, and quasi-harmonic phonons in supercells (14-atom unit cell): 1.7 min on 4 vCPUs (Intel Xeon)."]}}